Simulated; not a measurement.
{"formula": "IrSe2", "space_group": "P-1", "property": "relaxed structure and formation energy", "method": {"name": "r²SCAN+rVV10", "program": "dft", "known_error": "On layered crystals in our tests, it missed measured formation enthalpies by 0.08 eV per atom and volumes by 1.9% on average. Its competing phases and elements may have used any of our builds. Put on one zero, their energies agreed within 0.13 meV per atom in nine of ten, but about one magnetic run in fifty ended in another state."}, "notes": ["A learned potential took the relaxation's first steps, and DFT finished it. No distortion of lower symmetry was looked for, except any that an order of spins or orbitals brings, so the crystal may be unstable against one.", "The values with spin–orbit coupling rest on a further run, with no atom moved. All the others leave it out.", "The hull is built from a list of measured and predicted phases of these elements, in the same method. Most of those were relaxed by a learned potential and then loosely by DFT, which in a few left the potential's cell as it was.", "In our tests the cohesive energies of 22 transition metals missed by 0.4 eV per atom on average, and a compound carries its elements' errors in proportion.", "A label such as Se1 counts that element's sites, in the structure's order.", "The formation energy is relative to fcc Ir and trigonal Se."], "caution": "Some of these results are doubtful; see the notes after them.", "structure": {"cell": {"a": 3.709, "b": 5.935, "c": 6.179, "alpha": 97.45, "beta": 105.66, "gamma": 96.57}, "sites": [["Ir", "2i", 0.1973, 0.2207, 0.0074], ["Se", "2i", 0.2001, 0.8698, 0.7489], ["Se", "2i", 0.375, 0.6273, 0.2167]], "relaxed_in": "r²SCAN+rVV10", "before_relaxation": {"source": "a calculated one from the Alexandria database", "space_group": "P-1", "cell": {"a": 3.764, "b": 6.006, "c": 6.628, "alpha": 97.28, "beta": 104.83, "gamma": 96.71}, "sites": [["Ir", "2i", 0.1972, 0.2207, 0.0078], ["Se", "2i", 0.2094, 0.8723, 0.7667], ["Se", "2i", 0.3665, 0.6271, 0.2]]}}, "values": {"formation_energy_eV_per_atom": -0.348, "energy_above_hull_meV_per_atom": 66, "cohesive_energy_eV_per_atom": 4.68, "band_gap_eV": 0.41, "gap_is_direct": false, "least_direct_gap_eV": 0.65, "density_g_per_cm3": 9.07, "volume_Å3_per_atom": 21.37, "magnetic_order": "none", "formation_energy_with_spin_orbit_eV_per_atom": -0.347, "band_gap_with_spin_orbit_eV": 0.4, "least_direct_gap_with_spin_orbit_eV": 0.63, "dimensions_of_bonding": 2, "is_polar": false, "nearest_neighbours_Å": {"Ir–Se": 2.44}, "neighbours": {"Ir": "6 Se at 2.44 to 2.54 Å and 1 Ir at 2.83 Å [IrSe₆ octahedron, angles 79 to 109°]", "Se1": "3 Ir (1 at 2.44, 1 at 2.46 and 1 at 2.49 Å)", "Se2": "3 Ir (1 at 2.51, 1 at 2.53 and 1 at 2.54 Å)"}, "lowest_mixture_of_other_formulas": [{"formula": "Ir3Se8", "space_group": "R-3", "share_of_atoms": 0.524, "formation_energy_eV_per_atom": -0.366, "structure_is_from": "the Materials Project"}, {"formula": "Ir2Se3", "space_group": "Pbcn", "share_of_atoms": 0.476, "formation_energy_eV_per_atom": -0.333, "structure_is_by_analogy": true}], "energy_above_that_mixture_meV_per_atom": 2}, "measured": ["Measured on IrSe2 (Pnma): optical gap 1.0 eV (300 K, direct, approximate).", "Measured on IrSe2 (Pnma): optical gap 1.0 eV (298 K, approximate).", "Measured on IrSe2 (Pnma): volume 19.35 Å³/atom (diffraction)."], "notes_on_the_results": {"notes": ["With a gap as narrow as this crystal's, r²SCAN+rVV10 can put the wrong valley lowest, as it does in Ge.", "Through its 6 Se, Ir shares edges with 6 Ir.", "The strongest bonds, judged by their lengths, form layers, and the shortest contact between those is Se–Se at 3.65 Å.", "The crystal lies 66 meV per atom above another structure of this formula, a measured one (COD 9009096) in space group Pnma. That structure has a formation energy of −0.414 eV per atom and 19.6 Å³ per atom, and is listed with 24 atoms in its primitive cell. On its own mesh of k-points, that structure's gap is 0.3 eV in r²SCAN+rVV10 (a full calculation, which looks between those k-points, may find it up to 1 eV narrower, or closed).", "No moments survive from a start with parallel spins.", "The band gap is indirect, from a point near k = (−0.14, 0.13, 0.31) to a point near k = (0.31, 0.06, 0.13). The least direct gap lies at a point near k = (0.05, 0.24, −0.03). Here k is in the reciprocal axes of the conventional cell.", "In r²SCAN+rVV10, a gap as narrow as this crystal's is often half the real one, or less."]}, "run_times": {"relaxation_and_ground_state": ["The learned potential PET-MAD, first guess at the structure, which DFT may not use (6 atoms): 11 s on 4 vCPUs (AMD EPYC).", "r²SCAN+rVV10 single point, 2 runs (6 atoms): 12 s (72 k-points, spin-polarised) and 12 s (108 k-points) on 4 vCPUs (AMD EPYC).", "r²SCAN+rVV10 single point (6 atoms, 360 k-points): 8 s on 16 vCPUs (AMD EPYC).", "r²SCAN+rVV10 relaxation, 2 runs (6 atoms): 13 s (300 k-points, 4 steps) and 20 s (144 k-points, 9 steps) on 16 vCPUs.", "r²SCAN+rVV10 single point with band energies, 2 runs (6 atoms, 216 k-points): 8 s (bands at 75 k-points) and 11 s (bands at 516 k-points) on 16 vCPUs (AMD EPYC).", "r²SCAN+rVV10 single point with band energies (6 atoms, 216 k-points, bands at 45 k-points): 19 s on 4 vCPUs (AMD EPYC).", "r²SCAN+rVV10+SOC single point with band energies (6 atoms, 108 k-points, bands at 15 k-points): 12 s on 16 vCPUs (AMD EPYC).", "Together these used 23 vCPU-minutes."]}}